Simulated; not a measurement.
{"material": "amorphous Mg₀.₆Be₀.₄O₁ on GaN", "family": "amorphous insulators on GaN and silicon carbide", "design": {"channel": "GaN", "host": "Mg", "guest": "Be", "share": 0.4, "nitrogen": 0}, "what": "band alignment of amorphous Mg₀.₆Be₀.₄O₁ on GaN(0001)", "method": "The line-up is the mean of 10 stacks in r²SCAN, and the insulator's edges are the median of 6 vibrating cells in dielectric-dependent PBE0. All were quenched with the learned potential PET-MAD. The channel's edges are HSE06's, with spin–orbit coupling. The code is our DFT code, but for the channel's lattice and spin–orbit shift and the permittivity, which are VASP's. The interfaces are abrupt, with no interlayer. A stack has a gap if r²SCAN gives it over 0.3 eV at its one k-point. The others are averaged in, and the barriers are unsound if they are the majority. The optical permittivity is from r²SCAN in VASP.", "check_against_measurements": {"summary": "Barriers for holes were compared with 18 photoemission values from three groups, mostly of simple oxides on GaN. A change of insulator within one group's values was 0.63 eV off, against 1.03 eV for predicting no change, but among the metal oxides alone it was hardly better than predicting no change. Barriers for electrons failed the same check (1.6 eV off, no better than no change), and oxynitrides, the interface's own dipole and the other properties are unchecked.", "properties": {"barrier for holes": {"bar": "missed, with an error in a change of 0.63 eV, where 0.5 was allowed and predicting no change gives 1.03", "least_change_taken_as_resolved": "0.65 eV"}}, "failed": {"barrier for electrons": "an error in a change of 1.63 eV, against a bar of 0.50 and 1.60 for predicting no change"}}, "known_limit": "Against 12 measured cases on GaN and SiC, ten of this method's conduction edges were within about 0.8 eV, as often high as low. MgO's was about 3 eV too low, and that of an oxide of Al and Ti 1.5 eV too high. So a change in the barrier for electrons between insulators was no better than predicting none.", "caveats": ["By our own rule, a cell is partly crystallised if its cations' strongest Bragg peak is over half a perfect crystal's. Glassy ones have 0.15 to 0.4 of it, and some lie between.", "The hybrid's gaps of these glasses can miss those of real films by about 2 eV either way. Silica's is 9.9 eV against a measured 8.9 (Afanas'ev and Stesmans, 2000), and MgO's barriers on GaN are 2.3 eV for holes and 0.1 for electrons, against a measured 1.2 and 2.8 (Supardan and colleagues, 2019)."], "why_null": "On GaN, this method put the conduction edge about 3 eV too low for MgO, and 1.5 eV too high for an oxide of Al and Ti, so it gives no barrier for electrons for insulators like those.", "against_photoemission": "This very pair wasn't compared. In the check's MgO on GaN, the insulator's conduction edge over the channel's valence edge is 2.91 eV below one group's measured value, and the barrier for holes is 1.12 eV above one group's measured value. This design may miss by another amount.", "percent_of_stacks_with_a_gap": 100.0, "channel_gap_ev": 3.154, "values": {"electron_barrier_ev": null, "hole_barrier_ev": 1.748, "insulator_gap_ev": 6.615, "density_g_cm3": 2.73, "optical_permittivity": 2.756}, "standard_errors_of_sampling": {"electron_barrier_ev": null, "hole_barrier_ev": 0.127, "insulator_gap_ev": 0.065, "density_g_cm3": 0.023, "optical_permittivity": 0.015}, "partly_crystallised_but_counted_with_the_rest": {"stacks": "0 of 10", "cells_of_the_glass": "0 of 6"}, "definitions": "The barrier for holes is the channel's valence edge less the insulator's, and that for electrons is the insulator's conduction edge less the channel's. By our own rule, the glass's valence edge passes over one filled level for every 20 anions, which in oxides usually puts it 0.2 to 0.7 eV under the highest, and with nitrogen can put it further. Its conduction edge passes over up to as many empty levels that are spread over fewer than ten atoms.", "run_times": ["r²SCAN and HSE06 on the channel's crystal in our DFT code (4 atoms): 11 s on 16 vCPUs (Intel Xeon).", "melt, quench and vibrations of the glass with PET-MAD, 6 runs (140 atoms): 1,570 to 3,437 s each on 4 vCPUs (AMD EPYC, Intel Xeon).", "r²SCAN relaxation of the glass in our DFT code, 6 runs (140 atoms): 161 to 598 s each on 16 vCPUs (Intel Xeon).", "levels of the glass in our DFT code, once with HSE06 and twice with dielectric-dependent PBE0, 6 runs (140 atoms): 346 to 838 s each on 16 vCPUs (Intel Xeon).", "melt and quench of the insulator on the channel with PET-MAD, 10 runs (323 atoms): 619 to 3,010 s each on 16 vCPUs (AMD EPYC, Intel Xeon).", "r²SCAN relaxation of the stack in our DFT code, 10 runs (413 atoms): 394 to 1,127 s each on 16 vCPUs (Intel Xeon)."]}